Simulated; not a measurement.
{"formula": "BaGaAlO4", "space_group": "C2", "property": "dielectric response", "method": {"name": "r²SCAN perturbation theory, at 0 K", "program": "dft", "known_error": "In our tests against measurements, in r²SCAN, electronic permittivities of main-group and closed-shell compounds were typically 4% too high (65 crystals), and static ones under 20 were 4% off (85, mostly measured at room temperature)."}, "notes": ["The indices and the reflectance, at normal incidence, hold well below the gap and above the vibrations, and the polarisability is by Clausius and Mossotti's relation. A single permittivity is a mean over directions, and the single index and the reflectance follow from the mean electronic permittivity. The principal indices are listed lowest first, and the birefringence is their spread.", "Tensors have x along a and y in the plane of a and b, and a Born tensor is that of the atom at its site's listed position, with a row for each direction of the field. An element's sites are numbered in the structure's order.", "The listed frequencies are harmonic, at Γ and transverse, with each degenerate set given once. Stability away from Γ wasn't calculated.", "The static permittivity is for a cell that keeps its shape, so it leaves out any part from a piezoelectric strain.", "The remaining notes are on the crystal's structure and ground state.", "The gap in r²SCAN is typically 20 to 30% too narrow, by our tests."], "caution": "The crystal's structure or ground state is in some doubt; see the notes after the results.", "structure": {"cell": {"a": 9.174, "b": 5.258, "c": 8.92, "beta": 91.87}, "sites": [["Ba", "4c", 0.008, 0, 0.2401], ["Ga", "4c", 0.1655, 0.4706, 0.5552], ["Al", "4c", 0.1669, 0.5218, 0.9451], ["O", "2a", 0, 0.6474, 0], ["O", "2b", 0, 0.2889, 0.5], ["O", "4c", 0.1657, 0.5812, 0.7508], ["O", "4c", 0.1794, 0.7488, 0.4356], ["O", "4c", 0.1829, 0.1938, 0.9804]], "relaxed_in": "r²SCAN", "starting_structure": "a calculated one from the Materials Project"}, "values": {"static_permittivity": 11.3, "electronic_permittivity": 3.03, "ionic_permittivity": 8.31, "refractive_index": 1.74, "principal_refractive_indices": [1.722, 1.743, 1.755], "birefringence": 0.032, "reflectance_below_the_gap": 0.073, "electronic_polarisability_Å3_per_formula_unit": 10.4, "static_permittivity_tensor": [[12.7, 0, -3.5], [0, 8.99, 0], [-3.5, 0, 12.3]], "electronic_permittivity_tensor": [[3.04, 0, 0.05], [0, 3.04, 0], [0.05, 0, 3.01]], "born_charges_e": [{"site": "Ba", "mean": 2.66, "tensor": [[2.56, 0.01, 0.22], [0.02, 2.56, 0.07], [0.21, -0.01, 2.87]]}, {"site": "Ga", "mean": 2.64, "tensor": [[2.69, 0.16, 0.02], [-0.14, 2.74, -0.18], [0.07, 0.05, 2.49]]}, {"site": "Al", "mean": 2.55, "tensor": [[2.53, -0.02, 0.05], [-0.02, 2.56, 0.01], [0.01, -0.09, 2.55]]}, {"site": "O1", "mean": -1.95, "tensor": [[-2.24, 0, 0.32], [0, -1.76, 0], [0.44, 0, -1.85]]}, {"site": "O2", "mean": -2.0, "tensor": [[-2.36, 0, -0.37], [0, -1.84, 0], [-0.35, 0, -1.79]]}, {"site": "O3", "mean": -2.0, "tensor": [[-1.65, 0.25, 0.08], [0.27, -1.7, -0.11], [0.05, -0.09, -2.67]]}, {"site": "O4", "mean": -1.95, "tensor": [[-1.96, -0.33, -0.06], [-0.31, -2.23, 0.49], [-0.08, 0.53, -1.65]]}, {"site": "O5", "mean": -1.93, "tensor": [[-1.87, 0.15, -0.29], [0.13, -2.14, 0.24], [-0.31, 0.3, -1.78]]}], "infrared_active_frequencies_cm-1": [65, 70, 82, 82, 88, 119, 130, 132, 141, 143, 185, 214, 216, 224, 245, 259, 277, 290, 330, 332, 348, 388, 412, 421, 450, 479, 496, 507, 533, 628, 631, 669, 727, 736, 817, 821, 830, 858, 865], "permittivity_that_each_adds": [0.32, 2.63, 0.3, 0.2, 0.6, 0.13, 0.87, 0.0, 0.56, 0.22, 0.09, 0.0, 0.15, 0.02, 0.02, 0.17, 0.06, 0.35, 0.11, 0.11, 0.12, 0.05, 0.09, 0.07, 0.01, 0.27, 0.01, 0.11, 0.05, 0.07, 0.05, 0.07, 0.07, 0.14, 0.08, 0.04, 0.07, 0.04, 0.0], "other_optical_frequencies_cm-1": [], "highest_polar_longitudinal_frequency_cm-1": 893}, "ground_state": {"method": "r²SCAN", "program": "dft", "energy_above_hull_meV_per_atom": 14, "magnetic_order": "none"}, "notes_on_the_results": {"notes": ["Of the 8.31 that the ions add to the mean permittivity, 2.63 comes from the vibration at 70 cm⁻¹ (kinetic energy 56% Ba, 23% O and 19% Ga) and 0.87 from that at 130 cm⁻¹ (51% O, 29% Ba and 14% Ga). The lowest vibration that adds 0.1 or more is at 65 cm⁻¹ (49% Ba, 36% O and 12% Ga), and adds 0.32. The polar vibrations' mean frequency, weighted by what each adds and taken over inverse squares, is 97 cm⁻¹.", "The lowest optical vibration's kinetic energy is 49% Ba, 36% O and 12% Ga, and the highest one's 83% O and 15% Al.", "The remaining notes are on the crystal's structure and ground state.", "The crystal's relaxation moved far from the starting structure."]}, "run_times": {"this_property": ["r²SCAN DFPT Γ-point phonons, permittivity and Born charges with their ground state (14 atoms, 50 k-points, further k-points of its own for the field's response): 39 s on 16 vCPUs (Intel Xeon)."]}}